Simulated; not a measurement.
{"formula": "Ba3Pb(SO4)4", "space_group": "Pm", "property": "refractive index and optical absorption", "method": {"name": "r²SCAN by independent particles, moved to HSE06's gap, without excitons, local fields, phonons or spin–orbit coupling", "program": "dft", "known_error": "In our tests on 54 crystals with direct gaps over 1.2 eV, it missed the refractive index measured below the gap by 3% on average, while Abbe numbers were about a quarter too high, and absorption near the edge was often only half the measured."}, "notes": ["If p, d or f levels of Pb form a band edge, spin–orbit coupling mixes them, which can brighten a weak or forbidden transition, though not one that parity forbids, and can shrink the spread between polarisations.", "The onsets share the error of HSE06's gap. In our tests on 56 compounds of Tl, Pb or Bi, HSE06 without spin–orbit coupling missed the measured gap by 0.5 eV on average, and was usually too wide.", "Coordinates of k are in the reciprocal axes of the conventional cell.", "The remaining notes are on the crystal's structure and ground state.", "The gap in r²SCAN is typically 20 to 30% too narrow, by our tests.", "With spin–orbit coupling a gap in r²SCAN is usually too narrow, so it needn't be nearer the real one than the gap without."], "caution": "Some of these results are doubtful; see the notes after them.", "structure": {"cell": {"a": 7.12, "b": 5.447, "c": 8.781, "beta": 90.29}, "sites": [["Ba", "1a", 0, 0, 0], ["Ba", "1a", 0.1798, 0, 0.4975], ["Ba", "1b", 0.4993, 0.5, 0.8649], ["Pb", "1b", 0.6783, 0.5, 0.3672], ["S", "1a", 0.5274, 0, 0.1206], ["S", "1a", 0.6541, 0, 0.6073], ["S", "1b", 0.0288, 0.5, 0.744], ["S", "1b", 0.1503, 0.5, 0.2449], ["O", "1a", 0.4, 0, 0.9864], ["O", "1a", 0.4244, 0, 0.2638], ["O", "1a", 0.7437, 0, 0.7582], ["O", "1a", 0.7905, 0, 0.4813], ["O", "1b", 0.2313, 0.5, 0.0912], ["O", "1b", 0.2968, 0.5, 0.3656], ["O", "1b", 0.8879, 0.5, 0.8672], ["O", "1b", 0.9429, 0.5, 0.5916], ["O", "2c", 0.0285, 0.2799, 0.264], ["O", "2c", 0.1511, 0.2794, 0.762], ["O", "2c", 0.5321, 0.2224, 0.5917], ["O", "2c", 0.6504, 0.2221, 0.1115]], "relaxed_in": "r²SCAN", "starting_structure": "a calculated one from the Materials Project"}, "values": {"refractive_index_at_long_wavelengths": 1.72, "electronic_permittivity": 2.96, "refractive_index_at_589_nm": 1.74, "refractive_index_at_589_nm_by_polarisation": {"along b": 1.73, "along a": 1.73, "along c": 1.75}, "birefringence_at_long_wavelengths": 0.02, "birefringence_at_589_nm": 0.021, "abbe_number": 63, "onset_of_direct_absorption_at_1_per_μm_eV": 6.6, "onset_above_band_gap_eV": 0.02, "onset_of_direct_absorption_at_10_per_μm_eV": 6.98, "direct_absorption_at_589_nm_per_μm": 0, "efficiency_of_an_ideal_solar_cell_0.5_μm_thick_by_direct_absorption_percent": 0.0}, "ground_state": {"method": "r²SCAN", "program": "dft", "energy_above_hull_meV_per_atom": 3, "magnetic_order": "none"}, "notes_on_the_results": {"notes": ["Every transition is moved up by 1.01 eV, which makes the least direct gap 6.59 eV, as in HSE06. That is also its band gap, to within 0.02 eV.", "The transition across r²SCAN's least direct gap, at the zone-boundary point k = (0, 0.5, 0), is weak: its Kane energy 2|p|²/m is 0.26 eV, as a mean over polarisations. The first transition at that point whose mean Kane energy is 1 eV or more lies 1.30 eV higher.", "Some polarisation reaches 1 per μm at 6.59 eV, and at 6.75 eV all of them do, a spread of 0.16 eV. The first polarisation lies along b and the last at 19° from a, 90° apart.", "Up to 14 eV, the mean ε₂, smoothed by 0.1 eV, has peaks of 1.3 at 7.3 eV, 2.8 at 9.5 eV and 4.8 at 11.9 eV.", "Spin–orbit coupling, which is left out, narrows the least direct gap by 0.88 eV, and may move the onsets by as much."]}, "run_times": {"this_property": ["HSE06 single point with band energies (24 atoms, 18 k-points, bands at 10 k-points): 23 s on 16 vCPUs (AMD EPYC).", "r²SCAN single point with independent-particle optics (24 atoms, 48 k-points, 24-point k-mesh for the optics, 175 bands, k·p interpolation between the k-points): 2.2 min on 4 vCPUs (Intel Xeon).", "r²SCAN single point with independent-particle optics (24 atoms, 48 k-points, 1 k-point for the optics, 65 empty bands): 74 s on 4 vCPUs (Intel Xeon).", "Together these used 20 vCPU-minutes."]}}